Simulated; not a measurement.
{"formula": "Ca9In3N2", "space_group": "P-3m1", "property": "relaxed structure and formation energy", "method": {"name": "r²SCAN", "program": "dft", "known_error": "On alloys and other crystals with few anions or none in our tests, it missed measured formation enthalpies by 0.05 eV per atom and volumes by 1.5% on average. Its competing phases and elements may have used one too. Put on one zero, their energies agreed within 0.13 meV per atom in nine of ten, but about one magnetic run in fifty ended in another state."}, "notes": ["A learned potential took the relaxation's first steps, and DFT finished it. No distortion of lower symmetry was looked for, except any that an order of spins or orbitals brings, so the crystal may be unstable against one.", "The hull is built from a list of measured and predicted phases of these elements, in the same method. Most of those were relaxed by a learned potential and then loosely by DFT, which in a few left the potential's cell as it was.", "A label such as Ca1 counts that element's sites, in the structure's order.", "The formation energy is relative to fcc Ca, tetragonal In and N₂ molecules.", "Our list of phases has no other structure of this formula, so none was compared.", "Its gap is called direct or indirect in the zone of the magnetic cell, which is twice as large as the crystal's primitive cell and folds its bands.", "r²SCAN can choose the wrong magnetic order, or give one to a crystal that really has none."], "caution": "Some of these results are doubtful; see the notes after them.", "values": {"formation_energy_eV_per_atom": -0.717, "energy_above_hull_meV_per_atom": 0, "cohesive_energy_eV_per_atom": 3.25, "band_gap_eV": 0.05, "gap_is_direct": false, "least_direct_gap_eV": 0.09, "density_g_per_cm3": 3.25, "volume_Å3_per_atom": 26.75, "magnetic_order": "antiferromagnetic", "kind_of_order_is_decided_in_this_method": true, "net_moment_μB_per_formula_unit": 0.0, "dimensions_of_bonding": 3, "is_polar": false, "nearest_neighbours_Å": {"Ca–N": 2.34, "Ca–In": 3.51}, "neighbours": {"Ca1": "2 N at 2.50 Å (180° apart), 8 Ca (4 at 3.41 and 4 at 3.53 Å) and 4 In (2 at 3.53 and 2 at 3.58 Å)", "Ca2": "1 N at 2.34 Å, 4 Ca (2 at 3.33 and 2 at 3.41 Å) and 4 In (1 at 3.51 and 3 at 3.53 Å)", "In1": "12 Ca (6 at 3.51 and 6 at 3.53 Å) [cuboctahedron]", "In2": "12 Ca (9 at 3.53 and 3 at 3.58 Å) [cuboctahedron]", "N": "6 Ca (3 at 2.34 and 3 at 2.50 Å) [NCa₆ octahedron]"}, "lowest_mixture_of_other_formulas": [{"formula": "Ca6In2N", "space_group": "Fm-3m", "share_of_atoms": 0.643, "formation_energy_eV_per_atom": -0.649, "structure_is_from": "Alexandria"}, {"formula": "Ca4In2N", "space_group": "I4_1/amd", "share_of_atoms": 0.25, "formation_energy_eV_per_atom": -0.797, "structure_is_from": "the Materials Project"}, {"formula": "Ca2N", "space_group": "R-3m", "share_of_atoms": 0.107, "formation_energy_eV_per_atom": -0.897, "structure_is_from": "the Materials Project"}], "energy_above_that_mixture_meV_per_atom": -4}, "structure": {"cell": {"a": 7.056, "c": 8.683}, "sites": [["Ca", "3e", 0.5, 0, 0], ["Ca", "6i", 0.176, 0.824, 0.3195], ["In", "1a", 0, 0, 0], ["In", "2d", "1/3", "2/3", 0.6607], ["N", "2d", "1/3", "2/3", 0.1665]], "relaxed_in": "r²SCAN", "before_relaxation": {"source": "a calculated one from the Alexandria database", "space_group": "P-3m1", "cell": {"a": 7.097, "c": 8.719}, "sites": [["Ca", "3e", 0.5, 0, 0], ["Ca", "6i", 0.1755, 0.8245, 0.3188], ["In", "1a", 0, 0, 0], ["In", "2d", "1/3", "2/3", 0.6589], ["N", "2d", "1/3", "2/3", 0.1671]]}}, "notes_on_the_results": {"notes": ["The relaxed crystal is itself among the listed phases, one from Alexandria.", "In its magnetic order, a distortion strains the crystal by up to 2.9% and shifts atoms by up to 0.09 Å, which is averaged out in the structure that is given.", "In r²SCAN, a gap as narrow as this crystal's is often half the real one, or less."]}, "run_times": {"relaxation_and_ground_state": ["The learned potential PET-MAD, first guess at the structure, which DFT may not use (14 atoms): 11 s on 4 vCPUs (Intel Xeon).", "r²SCAN single point, 5 runs (14 atoms): from 11 s (100 k-points, light settings) to 58 s (100 k-points, spin-polarised, light settings) on 4 vCPUs (AMD EPYC), summing to 2.3 min.", "r²SCAN single point, 11 runs: from 9 s (14 atoms, 288 k-points) to 46 s (28 atoms, 60 k-points, spin-polarised) on 16 vCPUs (AMD EPYC), summing to 5.3 min.", "r²SCAN relaxation, 4 runs: from 11 s (14 atoms, 135 k-points, 4 steps) to 72 s (28 atoms, 60 k-points, spin-polarised, 7 steps) on 16 vCPUs (AMD EPYC), summing to 2.2 min.", "r²SCAN single point with band energies, 3 runs (28 atoms, 60 k-points, spin-polarised): from 55 s (bands at 8 k-points) to 2.1 min (bands at 76 k-points) on 16 vCPUs (AMD EPYC), summing to 4.6 min.", "Together these used 3.4 vCPU-hours."]}}